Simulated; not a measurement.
{"formula": "Ca2RhSnGe", "space_group": "C2/m", "property": "relaxed structure and formation energy", "method": {"name": "r²SCAN", "program": "dft", "known_error": "On alloys and other crystals with few anions or none in our tests, it missed measured formation enthalpies by 0.05 eV per atom and volumes by 1.5% on average. Its competing phases and elements may have used any of our builds. Put on one zero, their energies agreed within 0.13 meV per atom in nine of ten, but about one magnetic run in fifty ended in another state."}, "notes": ["A learned potential took the relaxation's first steps, and DFT finished it. No distortion of lower symmetry was looked for, except any that an order of spins or orbitals brings, so the crystal may be unstable against one.", "The values with spin–orbit coupling rest on a further run, with no atom moved. All the others leave it out.", "The hull is built from a list of measured and predicted phases of these elements, in the same method. Most of those were relaxed by a learned potential and then loosely by DFT, which in a few left the potential's cell as it was.", "In our tests the cohesive energies of 22 transition metals missed by 0.4 eV per atom on average, and a compound carries its elements' errors in proportion.", "The states at the Fermi level are averaged over about 0.1 eV.", "A label such as Ca1 counts that element's sites, in the structure's order.", "The formation energy is relative to fcc Ca, fcc Rh, grey Sn and diamond Ge.", "Our list of phases has no other structure of this formula, so none was compared.", "r²SCAN puts grey tin, the reference for Sn, about 0.1 eV per atom too far below white tin, the metal (against the real difference in Mehl et al., arXiv:2010.07168). So a metal's formation energy can be about 0.1 eV too high for each Sn atom, as our fit to measured intermetallics also finds, with a wide scatter. That changes its energy above the hull only where elemental Sn is a competing phase."], "values": {"formation_energy_eV_per_atom": -0.778, "energy_above_hull_meV_per_atom": 35, "cohesive_energy_eV_per_atom": 4.13, "band_gap_eV": 0.0, "states_at_fermi_level_per_eV_per_atom": 0.38, "unenhanced_sommerfeld_coefficient_mJ_per_K2_per_mol_of_atoms": 0.89, "density_g_per_cm3": 5.29, "volume_Å3_per_atom": 23.5, "magnetic_order": "none", "formation_energy_with_spin_orbit_eV_per_atom": -0.779, "band_gap_with_spin_orbit_eV": 0.0, "states_at_fermi_level_with_spin_orbit_per_eV_per_atom": 0.38, "dimensions_of_bonding": 3, "is_polar": false, "nearest_neighbours_Å": {"Rh–Ge": 2.45, "Rh–Sn": 2.78, "Ca–Ge": 3.0, "Ca–Rh": 3.04}, "neighbours": {"Ca1": "4 Rh (1 at 3.04, 2 at 3.26 and 1 at 3.29 Å), 2 Sn at 3.14 Å, 5 Ge (2 at 3.14, 2 at 3.29 and 1 at 3.46 Å) and 4 Ca (1 at 3.49, 2 at 3.82 and 1 at 3.93 Å)", "Ca2": "1 Ge at 3.00 Å, 5 Sn (2 at 3.20, 2 at 3.29 and 1 at 3.30 Å), 2 Rh at 3.52 Å and 4 Ca (1 at 3.74, 2 at 3.82 and 1 at 3.93 Å)", "Rh": "3 Ge (1 at 2.45 and 2 at 2.47 Å), 1 Sn at 2.78 Å, 6 Ca at 3.04 to 3.52 Å and 2 Rh at 3.17 Å", "Sn": "1 Rh at 2.78 Å, 1 Sn at 2.93 Å and 7 Ca at 3.14 to 3.30 Å", "Ge": "3 Rh (1 at 2.45 and 2 at 2.47 Å), 5 Ca (1 at 3.00, 2 at 3.14 and 2 at 3.29 Å) and 1 Ge at 3.11 Å [1 more Ca at 3.46 Å]"}, "lowest_mixture_of_other_formulas": [{"formula": "CaRh2Ge2", "space_group": "I4/mmm", "share_of_atoms": 0.5, "formation_energy_eV_per_atom": -0.867, "structure_is_from": "the Materials Project"}, {"formula": "Ca2Sn", "space_group": "Pnma", "share_of_atoms": 0.3, "formation_energy_eV_per_atom": -0.766, "structure_is_from": "the Materials Project"}, {"formula": "CaSn", "space_group": "Cmcm", "share_of_atoms": 0.2, "formation_energy_eV_per_atom": -0.75, "structure_is_from": "the Materials Project"}], "energy_above_that_mixture_meV_per_atom": 35}, "structure": {"cell": {"a": 11.217, "b": 4.425, "c": 10.855, "beta": 119.25}, "sites": [["Ca", "4i", 0.001, 0, 0.1613], ["Ca", "4i", 0.1897, 0, 0.6165], ["Rh", "4i", 0.269, 0, 0.1129], ["Sn", "4i", 0.4902, 0, 0.6298], ["Ge", "4i", 0.3419, 0, 0.9337]], "relaxed_in": "r²SCAN", "before_relaxation": {"source": "a calculated one from the Open Quantum Materials Database", "space_group": "C2/m", "cell": {"a": 11.224, "b": 4.45, "c": 10.913, "beta": 119.05}, "sites": [["Ca", "4i", 0.0005, 0, 0.1612], ["Ca", "4i", 0.1902, 0, 0.618], ["Rh", "4i", 0.2696, 0, 0.1142], ["Sn", "4i", 0.4885, 0, 0.629], ["Ge", "4i", 0.3453, 0, 0.9345]]}}, "notes_on_the_results": {"notes": ["No lower state came from starting with parallel or opposed spins."]}, "run_times": {"relaxation_and_ground_state": ["The learned potential PET-MAD, first guess at the structure, which DFT may not use (10 atoms): 10 s on 4 vCPUs (Intel Xeon).", "r²SCAN single point, 2 runs (10 atoms): 16 s (160 k-points, light settings) and 20 s (50 k-points, spin-polarised) on 4 vCPUs (AMD EPYC).", "r²SCAN single point, 8 runs: from 10 s (10 atoms, 160 k-points, spin-polarised, light settings) to 21 s (20 atoms, 80 k-points, spin-polarised, light settings) on 16 vCPUs (AMD EPYC), summing to 1.9 min.", "r²SCAN relaxation (10 atoms, 196 k-points, 5 steps): 18 s on 16 vCPUs (AMD EPYC).", "r²SCAN single point with band energies (10 atoms, 225 k-points, bands at 276 k-points): 15 s on 16 vCPUs (AMD EPYC).", "r²SCAN single point with density of states (10 atoms, 100 k-points, 800-point k-mesh for the density of states): 15 s on 16 vCPUs (AMD EPYC).", "r²SCAN+SOC single point with density of states (10 atoms, 100 k-points, 800-point k-mesh for the density of states): 55 s on 16 vCPUs (AMD EPYC).", "Together these used 61 vCPU-minutes."]}}